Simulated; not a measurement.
{"material": "amorphous SiO₂/largely crystalline HfO₂ with an oxide layer of 50% Sc and 50% W", "family": "dipole layers between amorphous silica and largely crystalline hafnia", "design": {"dopant": "W", "codopant": "Sc", "share": 50}, "added_cations_1e14_per_cm2": {"Sc": 3.63, "W": 3.63}, "method": "Learned potentials made this structure. NEP89 quenched the two films, and PET-MAD relaxed them, and then, with every mass set to 25 u, melted the middle of the stack at 5000 K, held it at 3200 K for 4.5 ps, cooled it to 1400 K in 9 ps and then to 100 K, and relaxed it. r²SCAN at 500 eV (PAW, Γ point, dipole correction) then relaxed it for up to 12 steps, towards 0.12 eV/Å. Atoms tagged 0 stayed where the potentials put them, and those tagged 2 moved as one body. The undoped stacks' and crystalline oxides' values were calculated beforehand in the DFT code, with the same PAW files. A threshold shift is the vacuum step of a blank, which is the same stack with a layer of HfO₂, less this stack's.", "check_against_measurements": "This method missed its check: for six elements, differences between mean shifts were 0.32 V off, where 0.25 was allowed and predicting no change gives 0.44. That supports a large change's direction, and not its size. The other quantities are unchecked. Measured with Sc alone, in other stacks: −0.05 V for a whole film of its oxide, with fixed charge taken out (Adachi et al., ECS Transactions 11(4), 157, 2007). No measured shift was compared for W.", "limits": "There is no silicon channel, gate metal or fixed charge, and the layer was put at the interface by hand. The potentials have no explicit long-range electrostatics. PET-MAD's energies favour large dipoles more than r²SCAN's do, so it probably exaggerates differences between layers. The slab's free faces can set its gap. The melt's height is fixed by an assumed volume for each oxide, which the added thickness mostly repeats.", "note": "This is one small glass. Its step scatters from glass to glass by 0.6 to 1.2 V, depending on the layer, so only the mean of many is a prediction. A state's shares are as the DFT code divides it among the atoms, and another division would give other shares.", "zero_of_the_shifts": "The blank only adds HfO₂ to HfO₂, which should shift nothing, yet its vacuum step lies 0.26 ± 0.05 V from that of the stack with no layer, for an unknown cause. So the zero of these shifts is unsure by about that much, and those from the blank were mostly more negative than the measured ones. This layer's mean shift is negative from the blank and positive from the stack with no layer, so the calculation doesn't show which way it moves a threshold.", "threshold_shift_of_all_cells_V": {"mean": -0.121, "standard_error": 0.074, "cells": 128, "mean_from_the_stack_with_no_layer": 0.144}, "r2SCAN": {"vacuum_step_hafnia_less_silica_eV": -0.827, "slab_gap_eV": 2.854, "highest_filled_state_shares": {"O": 0.95, "Si": 0.0, "Hf": 0.05, "W": 0.0, "Sc": 0.0}, "lowest_empty_state_shares": {"O": 0.38, "Si": 0.0, "Hf": 0.03, "W": 0.56, "Sc": 0.03}, "threshold_shift_V": -0.757, "largest_force_left_eV_per_angstrom": 0.091, "dopants": {"Sc": {"effective_coordination_number": 4.35, "oxygen_bond_angstrom": 2.047, "share_of_its_oxygens_on_Si": 0.24, "share_of_its_oxygens_on_Hf": 0.53}, "W": {"effective_coordination_number": 4.92, "oxygen_bond_angstrom": 1.861, "share_of_its_oxygens_on_Si": 0.1, "share_of_its_oxygens_on_Hf": 0.6}}, "Si_O_Si_bridges": 45, "oxygens_on_one_Si": 6, "O_O_bonds": 0}, "structure_from_the_learned_potentials": {"cell_angstrom": [10.5, 10.5, 30.0], "elements": "O O Si O O O O Si O O O Si O O O Si O Si Si O O O O O O O Si O Si Si O O O Si O O Si O Si O Si O O O O Si O O Si O Si O O O O Si O O Si O O Si Si O O Si Si O Si Si O O O Hf O Hf O Hf Hf Hf Hf Hf O O O O O Hf O O O O O O O Hf O Hf O Hf O Hf O O Hf O Hf O Hf O O O Hf O O O O Hf O O O O O Hf O Hf Hf O O O Hf O Hf O O O O Hf O Hf O O O O O O O O W Sc O O O O O O W O O W Sc O O Sc W O Sc O O O", "tags": "01110110011110011111010011011001010100000110011000001100011110110000110111122212122222121112121122212221112212111122212212121121121111112222212111111111111111111111111111", "positions_angstrom": [[8.967, 6.445, 8.449], [10.008, 10.49, 13.008], [2.31, 2.935, 11.961], [5.067, 6.618, 10.146], [9.405, 0.626, 8.336], [8.046, 5.604, 12.609], [9.367, 4.811, 10.584], [9.169, 3.607, 6.58], [5.308, 5.463, 5.622], [2.392, 3.98, 13.262], [8.847, 8.12, 12.845], [7.798, 7.138, 12.119], [3.722, 7.865, 12.006], [7.286, 8.563, 8.213], [1.901, 3.538, 7.862], [0.807, 0.336, 12.12], [8.35, 0.566, 10.687], [2.041, 4.362, 9.246], [9.546, 10.484, 9.788], [2.864, 9.448, 9.96], [4.008, 9.13, 7.702], [3.63, 4.694, 9.378], [6.119, 5.39, 8.054], [0.86, 5.498, 9.123], [4.618, 10.33, 11.635], [7.064, 0.761, 12.96], [3.455, 10.267, 8.698], [8.285, 2.94, 12.052], [3.304, 9.338, 11.516], [6.698, 5.622, 6.502], [3.082, 10.198, 5.54], [0.423, 0.348, 10.547], [2.336, 0.606, 7.874], [9.356, 9.28, 13.865], [7.866, 4.524, 6.155], [1.318, 1.801, 12.526], [9.377, 0.523, 6.709], [7.292, 7.122, 6.147], [1.704, 3.716, 6.26], [3.676, 7.601, 5.407], [1.979, 0.696, 6.279], [2.018, 9.788, 12.385], [6.263, 7.619, 12.433], [3.804, 6.419, 7.586], [4.608, 0.813, 9.22], [0.996, 4.429, 14.125], [6.19, 1.989, 10.855], [8.884, 2.026, 6.256], [8.414, 7.812, 9.124], [9.402, 3.874, 8.166], [4.685, 5.792, 8.778], [0.396, 0.261, 6.131], [1.676, 3.586, 10.623], [2.511, 8.338, 18.882], [2.661, 4.949, 5.697], [9.754, 5.168, 9.07], [0.123, 4.007, 5.898], [10.278, 4.222, 13.067], [7.529, 1.562, 11.673], [4.814, 5.473, 12.657], [7.846, 7.28, 10.528], [7.172, 8.71, 6.579], [9.003, 4.377, 12.089], [3.712, 2.279, 11.493], [8.358, 9.813, 6.21], [4.127, 9.036, 6.086], [3.829, 6.07, 6.004], [2.122, 2.226, 5.703], [4.946, 6.809, 11.783], [4.776, 1.256, 10.8], [5.762, 9.239, 5.913], [9.554, 8.88, 9.528], [6.115, 0.384, 15.869], [8.017, 0.084, 16.757], [7.631, 2.039, 17.182], [3.837, 9.393, 23.059], [0.336, 5.512, 24.539], [2.084, 1.557, 24.162], [5.755, 5.396, 20.257], [7.333, 4.149, 23.069], [3.681, 3.021, 19.081], [2.086, 6.809, 24.167], [9.076, 5.56, 22.587], [7.338, 7.957, 24.593], [9.073, 0.309, 22.576], [0.335, 7.955, 24.589], [3.892, 9.417, 20.943], [0.335, 4.146, 23.064], [7.277, 9.659, 20.954], [3.691, 6.045, 15.526], [10.376, 1.79, 20.477], [5.588, 8.279, 22.778], [0.975, 5.986, 17.027], [2.084, 5.558, 22.583], [0.358, 4.403, 20.991], [0.314, 8.487, 19.263], [7.333, 2.704, 24.591], [7.335, 9.395, 23.059], [9.082, 3.033, 22.775], [9.281, 5.464, 20.143], [9.084, 8.279, 22.775], [0.334, 9.394, 23.06], [7.33, 0.262, 24.533], [0.341, 9.698, 20.878], [7.371, 8.372, 19.195], [9.056, 7.558, 19.867], [9.081, 1.558, 24.161], [5.583, 3.032, 22.777], [1.555, 0.885, 20.209], [5.586, 5.561, 22.585], [4.625, 1.86, 17.655], [4.677, 7.346, 17.753], [1.02, 10.128, 16.505], [2.512, 4.658, 18.659], [3.837, 0.259, 24.532], [2.087, 3.03, 22.772], [0.335, 2.702, 24.584], [8.727, 0.732, 20.506], [5.582, 0.31, 22.573], [3.836, 7.954, 24.589], [7.462, 4.64, 20.876], [2.085, 8.28, 22.775], [7.378, 8.536, 17.194], [5.587, 6.808, 24.172], [3.702, 6.673, 20.464], [6.103, 3.187, 16.939], [5.583, 1.555, 24.162], [3.702, 1.445, 20.368], [3.956, 4.191, 20.86], [0.327, 0.262, 24.532], [5.514, 0.475, 20.518], [2.165, 8.212, 15.861], [2.078, 5.364, 20.483], [7.018, 1.709, 20.294], [0.786, 6.711, 19.984], [1.152, 10.333, 18.509], [7.332, 5.512, 24.549], [9.084, 6.81, 24.171], [3.832, 2.702, 24.591], [3.835, 4.146, 23.066], [2.082, 0.307, 22.579], [9.883, 0.559, 16.262], [3.835, 5.512, 24.541], [5.463, 9.6, 19.013], [0.977, 6.082, 14.354], [0.095, 8.774, 14.787], [7.278, 6.193, 18.614], [10.49, 8.39, 17.254], [4.139, 8.22, 19.565], [4.679, 4.659, 14.442], [6.275, 4.934, 15.831], [5.425, 4.149, 18.63], [4.762, 2.802, 15.353], [5.877, 7.424, 20.217], [8.095, 9.634, 14.807], [3.915, 9.724, 16.705], [3.93, 7.735, 16.125], [9.733, 4.523, 18.523], [5.245, 8.172, 15.02], [0.274, 7.02, 15.82], [6.142, 9.977, 14.028], [2.336, 1.116, 15.965], [1.829, 2.307, 18.719], [0.846, 3.904, 17.59], [4.155, 0.864, 15.898], [8.658, 10.142, 18.786], [7.226, 6.56, 16.705], [0.911, 3.738, 15.556], [4.244, 0.334, 14.205], [9.068, 6.517, 15.783]]}, "structure_after_r2SCAN": {"cell_angstrom": [10.5, 10.5, 30.0], "elements": "O O Si O O O O Si O O O Si O O O Si O Si Si O O O O O O O Si O Si Si O O O Si O O Si O Si O Si O O O O Si O O Si O Si O O O O Si O O Si O O Si Si O O Si Si O Si Si O O O Hf O Hf O Hf Hf Hf Hf Hf O O O O O Hf O O O O O O O Hf O Hf O Hf O Hf O O Hf O Hf O Hf O O O Hf O O O O Hf O O O O O Hf O Hf Hf O O O Hf O Hf O O O O Hf O Hf O O O O O O O O W Sc O O O O O O W O O W Sc O O Sc W O Sc O O O", "tags": "01110110011110011111010011011001010100000110011000001100011110110000110111122212122222121112121122212221112212111122212212121121121111112222212111111111111111111111111111", "positions_angstrom": [[8.967, 6.445, 8.449], [9.956, 10.481, 12.964], [2.285, 2.9, 11.93], [5.041, 6.652, 10.121], [9.405, 0.626, 8.336], [7.998, 5.576, 12.571], [9.347, 4.809, 10.569], [9.169, 3.607, 6.58], [5.308, 5.463, 5.622], [2.374, 3.969, 13.201], [8.855, 8.09, 12.696], [7.762, 7.103, 12.061], [3.689, 7.859, 11.998], [7.286, 8.563, 8.213], [1.901, 3.538, 7.862], [0.771, 0.328, 12.102], [8.302, 0.536, 10.673], [2.038, 4.359, 9.242], [9.522, 10.484, 9.788], [2.842, 9.451, 9.949], [4.008, 9.13, 7.702], [3.624, 4.7, 9.384], [6.119, 5.39, 8.054], [0.86, 5.498, 9.123], [4.615, 10.297, 11.604], [6.985, 0.747, 12.932], [3.455, 10.267, 8.698], [8.258, 2.913, 12.022], [3.274, 9.33, 11.504], [6.698, 5.622, 6.502], [3.082, 10.198, 5.54], [0.397, 0.377, 10.53], [2.336, 0.606, 7.874], [9.297, 9.231, 13.761], [7.866, 4.524, 6.155], [1.295, 1.783, 12.525], [9.377, 0.523, 6.709], [7.292, 7.122, 6.147], [1.704, 3.716, 6.26], [3.676, 7.601, 5.407], [1.979, 0.696, 6.279], [1.978, 9.774, 12.359], [6.239, 7.611, 12.404], [3.804, 6.419, 7.586], [4.608, 0.813, 9.22], [0.964, 4.39, 14.05], [6.165, 1.998, 10.84], [8.884, 2.026, 6.256], [8.414, 7.812, 9.124], [9.402, 3.874, 8.166], [4.685, 5.792, 8.778], [0.396, 0.261, 6.131], [1.66, 3.538, 10.586], [2.38, 8.177, 18.712], [2.661, 4.949, 5.697], [9.754, 5.168, 9.07], [0.123, 4.007, 5.898], [10.247, 4.173, 13.005], [7.492, 1.541, 11.66], [4.783, 5.451, 12.586], [7.774, 7.241, 10.474], [7.172, 8.71, 6.579], [8.963, 4.353, 12.057], [3.691, 2.24, 11.489], [8.358, 9.813, 6.21], [4.127, 9.036, 6.086], [3.829, 6.07, 6.004], [2.122, 2.226, 5.703], [4.912, 6.807, 11.756], [4.767, 1.239, 10.794], [5.762, 9.239, 5.913], [9.542, 8.875, 9.556], [5.991, 0.238, 15.737], [7.918, -0.032, 16.609], [7.528, 1.913, 17.026], [3.698, 9.256, 22.881], [0.196, 5.374, 24.361], [1.945, 1.419, 23.985], [5.612, 5.269, 20.092], [7.194, 4.012, 22.891], [3.554, 2.895, 18.923], [1.946, 6.671, 23.989], [8.936, 5.422, 22.41], [7.198, 7.82, 24.416], [8.934, 0.171, 22.398], [0.196, 7.817, 24.412], [3.748, 9.278, 20.761], [0.196, 4.008, 22.887], [7.153, 9.524, 20.78], [3.588, 5.924, 15.412], [10.254, 1.642, 20.332], [5.449, 8.141, 22.6], [0.808, 5.874, 16.937], [1.945, 5.421, 22.406], [0.222, 4.263, 20.814], [0.196, 8.351, 19.112], [7.193, 2.567, 24.414], [7.195, 9.258, 22.882], [8.942, 2.895, 22.598], [9.145, 5.34, 19.984], [8.945, 8.141, 22.597], [0.195, 9.257, 22.883], [7.19, 0.125, 24.356], [0.202, 9.565, 20.717], [7.244, 8.236, 19.017], [8.932, 7.435, 19.695], [8.942, 1.421, 23.984], [5.444, 2.895, 22.6], [1.438, 0.751, 20.062], [5.447, 5.424, 22.408], [4.524, 1.734, 17.514], [4.589, 7.232, 17.595], [0.938, 10.024, 16.36], [2.38, 4.528, 18.489], [3.697, 0.122, 24.354], [1.947, 2.892, 22.595], [0.196, 2.565, 24.407], [8.61, 0.59, 20.338], [5.443, 0.172, 22.396], [3.696, 7.816, 24.412], [7.316, 4.514, 20.706], [1.946, 8.142, 22.597], [7.266, 8.398, 17.017], [5.447, 6.671, 23.994], [3.584, 6.522, 20.269], [6.001, 3.059, 16.798], [5.444, 1.418, 23.984], [3.595, 1.32, 20.206], [3.816, 4.052, 20.693], [0.188, 0.124, 24.354], [5.397, 0.34, 20.343], [2.04, 8.092, 15.755], [1.938, 5.23, 20.312], [6.899, 1.566, 20.125], [0.642, 6.569, 19.829], [1.046, 10.202, 18.368], [7.193, 5.375, 24.372], [8.945, 6.672, 23.993], [3.693, 2.564, 24.414], [3.696, 4.008, 22.888], [1.943, 0.169, 22.402], [9.788, 0.434, 16.127], [3.696, 5.374, 24.363], [5.345, 9.469, 18.84], [0.94, 6.032, 14.258], [0.02, 8.695, 14.67], [7.147, 6.081, 18.457], [10.351, 8.291, 17.108], [4.02, 8.084, 19.389], [4.594, 4.547, 14.336], [6.176, 4.804, 15.686], [5.298, 4.027, 18.467], [4.67, 2.677, 15.213], [5.748, 7.305, 20.062], [7.991, 9.521, 14.659], [3.768, 9.616, 16.589], [3.805, 7.619, 15.98], [9.57, 4.397, 18.365], [5.086, 8.094, 14.861], [0.169, 6.93, 15.718], [6.034, 9.875, 13.891], [2.229, 1.045, 15.842], [1.691, 2.187, 18.601], [0.707, 3.773, 17.468], [4.039, 0.743, 15.771], [8.53, 10.007, 18.614], [7.136, 6.427, 16.543], [0.87, 3.65, 15.448], [4.118, 0.218, 14.081], [8.968, 6.408, 15.596]]}, "run_times": ["melt and quench of 2 cells with the learned potential PET-MAD, 64 runs (170 atoms): 4,254 to 5,451 s each on 4 vCPUs (AMD EPYC).", "r²SCAN relaxation, 128 runs (170 atoms): 150 to 1,060 s each on 16 vCPUs (AMD EPYC, Intel Xeon).", "HSE06 single point, 4 runs (170 atoms): 448 to 1,343 s each on 16 vCPUs (AMD EPYC, Intel Xeon)."]}